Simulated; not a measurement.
{"formula": "NiRh4Al3", "space_group": "P4/mmm", "property": "magnetocrystalline anisotropy and orbital moments", "method": {"name": "r²SCAN with spin–orbit coupling, by second variation with a local stand-in for r²SCAN's exchange–correlation kernel in the spins' response", "program": "dft", "known_error": "On 20 ferromagnetic metals in our tests, given their measured structures and orders, it had the measured easy direction for 15 and the anisotropy constant within a factor of two for 10, but another order can reverse its sign."}, "notes": ["These values belong to the calculated collinear order, which may well not be the real one, and another order would have others.", "Orbital moments are means over a site's atoms, within atomic spheres, in second variation, and positive where parallel to the atom's spin.", "The anisotropy field is 2K/M, the magnetic hardness is √(K/μ₀M²), and the bound on the energy product is for a coercivity as large as that field.", "The finest k-mesh has 6,750 points, with 120 empty bands and a smearing of 0.1 eV.", "The anisotropy is for 0 K, and includes the dipolar energy. We haven't tested the orbital moments against measurements.", "The remaining notes are on the crystal's structure and ground state.", "r²SCAN can give a metal moments that are too large, or that the real one lacks, and can choose the wrong order."], "caution": "Some of these results are doubtful; see the notes after them.", "values": {"anisotropy_constant_MJ_per_m3": 0.21, "anisotropy_energy_meV_per_magnetic_atom": 0.14, "easy_axis": "c", "hard_axis": "b", "direction_is_clear_of_the_k_point_error": true, "anisotropy_field_T": 2.6, "magnetic_hardness_parameter": 2.48, "bound_on_the_energy_product_kJ_per_m3": 9, "spin_magnetisation_T": 0.21, "orbital_moments_μB": {"spins along c": {"Ni": 0.075, "Rh": 0.013}, "spins along a": {"Ni": 0.083, "Rh": 0.009}}}, "structure": {"cell": {"a": 4.194, "c": 5.929}, "sites": [["Ni", "1a", 0, 0, 0], ["Rh", "4i", 0, 0.5, 0.2517], ["Al", "1b", 0, 0, 0.5], ["Al", "1c", 0.5, 0.5, 0], ["Al", "1d", 0.5, 0.5, 0.5]], "relaxed_in": "r²SCAN", "starting_structure": "a calculated one from the Alexandria database"}, "ground_state": {"method": "r²SCAN", "program": "dft", "energy_above_hull_meV_per_atom": 5, "magnetic_order": "ferromagnetic", "kind_of_order_is_decided_in_this_method": false}, "notes_on_the_results": {"notes": ["Spin–orbit coupling is added to the collinear state by second variation. In r²SCAN the spin moments within atomic spheres are Ni 1.08, Rh 0.24 μB.", "The easiest direction is c. Spins along a cost 0.140 meV per magnetic atom more, and along b, the hardest, 0.148. The barrier between the first two is K = 0.215 MJ/m³, to within about 0.068 from the k-points and their smearing. The order has less symmetry than the crystal, and these directions are for one of its domains.", "In meV per magnetic atom, the energy along a less that along c is made of +0.142 from spin–orbit coupling in second variation and −0.002 from the dipolar fields of every atom's moment (without a sample's shape). Half the change in each element's spin–orbit energy is Ni −0.557, Rh +0.674, Al +0.002. That splits what two elements cause together equally between them, and would add up to the first part if second order were exact.", "The elements' parts nearly cancel, so second variation may be far off a self-consistent result.", "The remaining notes are on the crystal's structure and ground state.", "The magnetic order is undecided, since an order that lay near or below parallel spins in rougher runs has no final run on this structure."]}, "run_times": {"this_property": ["r²SCAN single point with force-theorem magnetic anisotropy, 3 runs (16 atoms, 250 k-points, spin-polarised): from 2.1 min to 9.6 min (6,750-point k-mesh for the non-self-consistent bands) on 16 vCPUs, summing to 15 min.", "pymatgen, Ewald sums of magnetic dipoles: 1 s on 4 vCPUs (AMD EPYC).", "Together these used 4.1 vCPU-hours."]}}